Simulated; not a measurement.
{"material": "amorphous Si₀.₆Mg₀.₄O₁.₁₆N₀.₂₉ on monolayer MoS₂", "family": "amorphous insulators on monolayer channels", "design": {"channel": "MoS2", "host": "Si", "guest": "Mg", "share": 0.4, "nitrogen": 0.2}, "what": "one cell of amorphous Si₀.₆Mg₀.₄O₁.₁₆N₀.₂₉", "formula": "Mg20N14O59Si30", "method": "Quenched from the melt with the learned potential PET-MAD, which also gave the vibrations, and relaxed with its cell in r²SCAN (our DFT code). The gap with vibrations is from one snapshot, so its difference from the gap at rest is noisy. A gap is at Γ. It passes over one filled level for every 20 anions, and up to as many empty ones that are spread over fewer than ten atoms. The optical permittivity is from r²SCAN in VASP.", "check_against_measurements": {"summary": "This method failed its check, against 20 barriers for holes by photoemission on MoS₂ and WS₂ of one or more layers. A change of insulator was 1.31 eV off (root mean square), where 0.5 was allowed and predicting no change gives 1.28. The values were 1.0 eV off, and the worst, one each of TiO₂ and ZnO, 2.5 eV. Three changes of channel on silica were 0.95 eV off, against 0.57. Six conduction edges by internal photoemission were from 0.4 eV too low to 1.4 eV too high. These figures are from before hydrogen was tethered to the anions in the melt. The channel's gap, which the barrier for electrons subtracts, is unchecked, as are the density, the permittivity and the bonds.", "properties": {}}, "caveats": ["By our own rule, a cell is partly crystallised if its cations' strongest Bragg peak is over half a perfect crystal's. Glassy ones have 0.15 to 0.4 of it, and some lie between.", "The hybrid's gaps of these glasses can miss those of real films by about 2 eV either way. Silica's is 9.9 eV against a measured 8.9 (Afanas'ev and Stesmans, 2000)."], "quench_ps": 14.4, "partly_crystallised": false, "density_g_cm3": 2.614, "optical_permittivity_zz": 2.677, "gap_ev": {"r2scan": 3.695, "hse06": 4.64, "dielectric_dependent_pbe0": 6.483, "dielectric_dependent_pbe0_with_vibrations": 6.245}, "cations": {"Mg": {"anions_around": 4.45, "median_bond_angstrom": 2.049}, "Si": {"anions_around": 4.0, "median_bond_angstrom": 1.646}}, "largest_force_left_ev_angstrom": 0.031, "structure_from_learned_potential": {"lattice_angstrom": [[11.636, 0.0, 0.0], [0.0, 11.636, 0.0], [0.0, 0.0, 11.636]], "sites_fractional": [["O", 0.4846, 0.8679, 0.3299], ["O", 0.3665, 0.3155, 0.471], ["Si", 0.5122, 0.1492, 0.318], ["N", 0.8717, 0.01, 0.8767], ["Si", 0.8669, 0.7892, 0.3584], ["O", 0.7402, 0.4617, 0.7442], ["O", 0.0022, 0.1827, 0.7422], ["Mg", 0.8251, 0.6662, 0.8544], ["Mg", 0.3443, 0.9689, 0.3315], ["O", 0.0146, 0.6143, 0.1612], ["O", 0.7419, 0.2162, 0.422], ["O", 0.3743, 0.7722, 0.147], ["Si", 0.9272, 0.2596, 0.6434], ["Mg", 0.9776, 0.0017, 0.7331], ["O", 0.4698, 0.1204, 0.4456], ["Mg", 0.0815, 0.582, 0.4072], ["O", 0.87, 0.8771, 0.2435], ["Si", 0.4422, 0.6098, 0.5374], ["O", 0.1623, 0.6943, 0.7651], ["Mg", 0.1913, 0.8366, 0.8399], ["O", 0.4843, 0.5151, 0.6332], ["O", 0.0494, 0.1511, 0.9594], ["O", 0.715, 0.442, 0.3705], ["Si", 0.6065, 0.0322, 0.1268], ["O", 0.4653, 0.4934, 0.8397], ["O", 0.6816, 0.0481, 0.5539], ["Mg", 0.0743, 0.5061, 0.752], ["O", 0.7605, 0.2971, 0.2068], ["N", 0.3368, 0.1201, 0.6239], ["N", 0.2258, 0.9553, 0.1856], ["O", 0.6521, 0.9171, 0.8753], ["Mg", 0.6922, 0.6261, 0.1282], ["Si", 0.088, 0.2227, 0.8462], ["O", 0.7961, 0.5536, 0.5482], ["O", 0.559, 0.2805, 0.3065], ["O", 0.3465, 0.4081, 0.2658], ["Mg", 0.05, 0.9488, 0.2316], ["Si", 0.1542, 0.6391, 0.1669], ["O", 0.9017, 0.9971, 0.5828], ["N", 0.9604, 0.3994, 0.6373], ["Si", 0.2935, 0.4044, 0.138], ["O", 0.1773, 0.437, 0.4207], ["Si", 0.7379, 0.0211, 0.9134], ["Si", 0.9543, 0.3927, 0.96], ["N", 0.0267, 0.2709, 0.2883], ["O", 0.0779, 0.9526, 0.858], ["Si", 0.6952, 0.1881, 0.5572], ["O", 0.1711, 0.7457, 0.0768], ["Si", 0.8532, 0.4984, 0.6641], ["O", 0.4094, 0.1066, 0.2387], ["Si", 0.4933, 0.8134, 0.2028], ["O", 0.5466, 0.1374, 0.0587], ["Mg", 0.1685, 0.7863, 0.4352], ["Si", 0.0917, 0.2858, 0.1692], ["O", 0.2183, 0.208, 0.8149], ["O", 0.9581, 0.5324, 0.9559], ["O", 0.6661, 0.7024, 0.7952], ["N", 0.2865, 0.9125, 0.4843], ["O", 0.9376, 0.4833, 0.3823], ["Si", 0.3829, 0.4465, 0.7182], ["Si", 0.5393, 0.1753, 0.9239], ["O", 0.5715, 0.2462, 0.5788], ["O", 0.5371, 0.7035, 0.5063], ["O", 0.9872, 0.2002, 0.5254], ["O", 0.5116, 0.8641, 0.7154], ["Mg", 0.2856, 0.113, 0.1304], ["Si", 0.2564, 0.9956, 0.5983], ["O", 0.8303, 0.3375, 0.9371], ["N", 0.2228, 0.2769, 0.1161], ["N", 0.7892, 0.6655, 0.3388], ["Si", 0.0043, 0.0611, 0.5029], ["Si", 0.2262, 0.639, 0.6559], ["O", 0.8225, 0.5049, 0.1325], ["Mg", 0.0403, 0.344, 0.4426], ["Si", 0.6385, 0.8346, 0.7612], ["Mg", 0.7227, 0.3792, 0.064], ["N", 0.2521, 0.5008, 0.6997], ["O", 0.9996, 0.7753, 0.3977], ["O", 0.3813, 0.5421, 0.4354], ["O", 0.6695, 0.1395, 0.8738], ["Si", 0.77, 0.9406, 0.5596], ["O", 0.1815, 0.669, 0.2984], ["O", 0.9985, 0.3538, 0.0856], ["Mg", 0.7289, 0.2999, 0.8028], ["Si", 0.2685, 0.8501, 0.0923], ["O", 0.9868, 0.9666, 0.0772], ["Mg", 0.4308, 0.8398, 0.5642], ["Si", 0.8102, 0.5423, 0.4092], ["O", 0.0562, 0.3595, 0.8678], ["N", 0.405, 0.3069, 0.7018], ["O", 0.1112, 0.0242, 0.5869], ["Si", 0.3451, 0.1883, 0.7565], ["O", 0.607, 0.5035, 0.0291], ["N", 0.7679, 0.8752, 0.4338], ["O", 0.538, 0.9149, 0.1134], ["O", 0.5872, 0.7143, 0.2139], ["N", 0.7894, 0.2275, 0.657], ["O", 0.921, 0.596, 0.7376], ["O", 0.3046, 0.8853, 0.9602], ["O", 0.7307, 0.0109, 0.0599], ["Mg", 0.8487, 0.8676, 0.0806], ["Mg", 0.405, 0.9467, 0.8308], ["Mg", 0.6331, 0.7557, 0.3788], ["Si", 0.3133, 0.4232, 0.4009], ["N", 0.4268, 0.1209, 0.8588], ["O", 0.3526, 0.6927, 0.6117], ["O", 0.6306, 0.0709, 0.2613], ["O", 0.2131, 0.5189, 0.1213], ["N", 0.8244, 0.7077, 0.0256], ["O", 0.7446, 0.8685, 0.6753], ["O", 0.985, 0.0298, 0.3722], ["Mg", 0.8005, 0.0182, 0.3271], ["Mg", 0.6046, 0.5573, 0.7443], ["O", 0.3959, 0.4098, 0.0426], ["O", 0.5711, 0.3158, 0.9271], ["Mg", 0.9054, 0.3895, 0.2353], ["Si", 0.6936, 0.3111, 0.327], ["Si", 0.9971, 0.0172, 0.9511], ["Si", 0.9085, 0.6015, 0.0727], ["Si", 0.5036, 0.4391, 0.9638], ["Si", 0.4299, 0.221, 0.5553], ["O", 0.2751, 0.9268, 0.7199], ["O", 0.1464, 0.6551, 0.5429]]}, "structure_after_r2scan": {"lattice_angstrom": [[11.59, 0.012, -0.031], [0.012, 11.569, -0.068], [-0.031, -0.068, 11.695]], "sites_fractional": [["O", 0.483, 0.8692, 0.3262], ["O", 0.3647, 0.3151, 0.4691], ["Si", 0.5118, 0.1476, 0.3178], ["N", 0.872, 0.0134, 0.876], ["Si", 0.8661, 0.7878, 0.3608], ["O", 0.7448, 0.465, 0.7507], ["O", 0.0025, 0.1844, 0.7427], ["Mg", 0.8226, 0.6602, 0.8589], ["Mg", 0.3432, 0.9711, 0.3321], ["O", 0.0134, 0.613, 0.1644], ["O", 0.7434, 0.2092, 0.4219], ["O", 0.3741, 0.7698, 0.1424], ["Si", 0.9285, 0.2624, 0.644], ["Mg", 0.9766, 0.003, 0.733], ["O", 0.4681, 0.1177, 0.4437], ["Mg", 0.0781, 0.5858, 0.4054], ["O", 0.874, 0.8745, 0.2457], ["Si", 0.4436, 0.6101, 0.5372], ["O", 0.1622, 0.6916, 0.7639], ["Mg", 0.1913, 0.8361, 0.8365], ["O", 0.4859, 0.5147, 0.6318], ["O", 0.0529, 0.151, 0.9586], ["O", 0.7156, 0.4382, 0.376], ["Si", 0.6054, 0.0335, 0.1252], ["O", 0.4647, 0.4948, 0.8386], ["O", 0.6774, 0.0481, 0.561], ["Mg", 0.0771, 0.5123, 0.7557], ["O", 0.7607, 0.2945, 0.2093], ["N", 0.337, 0.1198, 0.6219], ["N", 0.2256, 0.9549, 0.1841], ["O", 0.6544, 0.9156, 0.8751], ["Mg", 0.6888, 0.6259, 0.1227], ["Si", 0.0896, 0.2237, 0.8466], ["O", 0.7953, 0.5528, 0.5524], ["O", 0.5593, 0.2792, 0.3094], ["O", 0.349, 0.4079, 0.2641], ["Mg", 0.0505, 0.9514, 0.2299], ["Si", 0.1534, 0.6395, 0.1675], ["O", 0.8996, 0.9993, 0.5829], ["N", 0.9632, 0.4021, 0.6419], ["Si", 0.2939, 0.4039, 0.1373], ["O", 0.1775, 0.4396, 0.4162], ["Si", 0.7384, 0.0214, 0.914], ["Si", 0.9544, 0.3921, 0.9623], ["N", 0.0268, 0.2673, 0.2873], ["O", 0.0768, 0.951, 0.8575], ["Si", 0.6951, 0.1883, 0.5577], ["O", 0.1684, 0.7442, 0.0763], ["Si", 0.856, 0.5014, 0.6675], ["O", 0.4093, 0.1074, 0.2365], ["Si", 0.4922, 0.8145, 0.1994], ["O", 0.5471, 0.1398, 0.0572], ["Mg", 0.169, 0.787, 0.4358], ["Si", 0.092, 0.2847, 0.1691], ["O", 0.2197, 0.2109, 0.8128], ["O", 0.9554, 0.5324, 0.9585], ["O", 0.6658, 0.7016, 0.7956], ["N", 0.286, 0.9127, 0.4835], ["O", 0.9369, 0.4819, 0.3853], ["Si", 0.3845, 0.4462, 0.7161], ["Si", 0.5387, 0.175, 0.9225], ["O", 0.5716, 0.2496, 0.5726], ["O", 0.5374, 0.7049, 0.5054], ["O", 0.9883, 0.2017, 0.5264], ["O", 0.5121, 0.8637, 0.7156], ["Mg", 0.2858, 0.1113, 0.1281], ["Si", 0.2558, 0.9953, 0.5978], ["O", 0.8303, 0.3352, 0.94], ["N", 0.2228, 0.2764, 0.1148], ["N", 0.787, 0.6644, 0.3441], ["Si", 0.0037, 0.0612, 0.5047], ["Si", 0.2274, 0.6379, 0.6538], ["O", 0.8204, 0.5042, 0.1343], ["Mg", 0.0431, 0.3436, 0.4408], ["Si", 0.6397, 0.8338, 0.7602], ["Mg", 0.7221, 0.3764, 0.0668], ["N", 0.2537, 0.5, 0.6963], ["O", 0.9977, 0.7695, 0.4037], ["O", 0.383, 0.5422, 0.4347], ["O", 0.6695, 0.1394, 0.8738], ["Si", 0.7677, 0.9411, 0.5596], ["O", 0.1821, 0.6723, 0.2977], ["O", 0.9988, 0.3555, 0.0876], ["Mg", 0.7305, 0.3004, 0.8042], ["Si", 0.267, 0.8487, 0.0905], ["O", 0.9855, 0.9683, 0.0763], ["Mg", 0.4312, 0.8415, 0.5643], ["Si", 0.8092, 0.5416, 0.4137], ["O", 0.0573, 0.3606, 0.8711], ["N", 0.4077, 0.3059, 0.6994], ["O", 0.1099, 0.0234, 0.5893], ["Si", 0.3463, 0.1881, 0.7544], ["O", 0.607, 0.5029, 0.0267], ["N", 0.7667, 0.8787, 0.4323], ["O", 0.5356, 0.9161, 0.1105], ["O", 0.5883, 0.7165, 0.2109], ["N", 0.7898, 0.231, 0.6563], ["O", 0.9231, 0.6017, 0.7397], ["O", 0.3031, 0.8829, 0.9589], ["O", 0.7305, 0.0114, 0.0595], ["Mg", 0.8484, 0.8676, 0.0838], ["Mg", 0.4043, 0.9449, 0.8311], ["Mg", 0.6311, 0.7569, 0.377], ["Si", 0.3139, 0.4235, 0.3984], ["N", 0.426, 0.1198, 0.8572], ["O", 0.3541, 0.693, 0.6128], ["O", 0.6301, 0.0697, 0.26], ["O", 0.213, 0.5189, 0.1216], ["N", 0.8223, 0.7073, 0.028], ["O", 0.7446, 0.8659, 0.6729], ["O", 0.9861, 0.0288, 0.3741], ["Mg", 0.8035, 0.0201, 0.3281], ["Mg", 0.6055, 0.5564, 0.7433], ["O", 0.3951, 0.4098, 0.0407], ["O", 0.5691, 0.3159, 0.9237], ["Mg", 0.9048, 0.3897, 0.2375], ["Si", 0.6948, 0.3074, 0.3297], ["Si", 0.9971, 0.0176, 0.9507], ["Si", 0.9061, 0.6014, 0.076], ["Si", 0.502, 0.4394, 0.9618], ["Si", 0.4294, 0.2212, 0.5533], ["O", 0.275, 0.9266, 0.7185], ["O", 0.1486, 0.6555, 0.5416]]}, "run_times": ["r²SCAN and HSE06 on the channel in our DFT code, 2 runs (3 to 12 atoms): 8 to 30 s each on 16 vCPUs (AMD EPYC, Intel Xeon).", "melt, quench and vibrations of the glass with PET-MAD, 6 runs (123 atoms): 1,501 to 3,233 s each on 4 vCPUs (AMD EPYC, Intel Xeon).", "r²SCAN relaxation of the glass in our DFT code, 6 runs (123 atoms): 155 to 397 s each on 16 vCPUs (AMD EPYC).", "levels of the glass in our DFT code, once with HSE06 and twice with dielectric-dependent PBE0, 6 runs (123 atoms): 202 to 464 s each on 16 vCPUs (AMD EPYC, Intel Xeon).", "melt and quench of the film with PET-MAD, 16 runs (147 atoms): 1,793 to 3,289 s each on 4 vCPUs (AMD EPYC).", "relaxation of the sheet on the film with PET-MAD and D3, 16 runs (183 atoms): 281 to 865 s each on 4 vCPUs (AMD EPYC, Intel Xeon).", "r²SCAN+rVV10 relaxation of the stack in our DFT code, 16 runs (183 atoms): 48 to 114 s each on 16 vCPUs (AMD EPYC)."]}